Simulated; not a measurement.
{"formula": "Cu3In3SiSe8", "space_group": "P-4", "property": "spin–orbit splittings at the band edges", "method": {"name": "r²SCAN with spin–orbit coupling", "program": "dft", "known_error": "In our tests on 11 semiconductors with no atom heavier than tellurium, r²SCAN's split-off energies were typically 5% under the measured ones (in Carrier and Wei, arXiv:cond-mat/0403409), while its gaps are usually too narrow, and its spin splittings have had only one test against measurement (Sakano et al., arXiv:1205.3005)."}, "notes": ["The bands, and so the gap, were made self-consistent with spin–orbit coupling, with no atom moved.", "The remaining notes are on the crystal's structure and ground state.", "r²SCAN+rVV10 puts Cu's and Ag's filled d levels too high, so such a compound's gap is typically 0.6 to 1.1 eV too narrow, and can close."], "caution": "Some of these results are doubtful; see the notes after them.", "values": {"r²SCAN_gap_without_the_coupling_eV": 0.71, "r²SCAN_gap_with_the_coupling_eV": 0.67, "valence_top_at": "Γ", "conduction_bottom_at": "Γ", "valence_split_off_energy_eV": 0.12, "valence_spin_splitting_meV": 0, "valence_spin_splitting_coefficient_α_eV_Å": 0.15, "conduction_spin_splitting_meV": 0, "conduction_spin_splitting_coefficient_α_eV_Å": "under 0.05"}, "structure": {"cell": {"a": 5.76, "c": 10.985}, "sites": [["Cu", "1a", 0, 0, 0], ["Cu", "2g", 0, 0.5, 0.2668], ["In", "1c", 0.5, 0.5, 0], ["In", "2g", 0, 0.5, 0.7353], ["Si", "1b", 0, 0, 0.5], ["Se", "4h", 0.2211, 0.2524, 0.1327], ["Se", "4h", 0.2316, 0.7394, 0.3986]], "relaxed_in": "r²SCAN+rVV10", "starting_structure": "a calculated one from the Materials Project"}, "ground_state": {"method": "r²SCAN+rVV10", "program": "dft", "energy_above_hull_meV_per_atom": 6, "magnetic_order": "none"}, "notes_on_the_results": {"notes": ["r²SCAN's gap with the coupling, 0.67 eV, is well under HSE06's with spin–orbit coupling, 1.39, which can make the spin splittings many times too large.", "Without the coupling, the valence edge at Γ has three levels within 137 meV. With it, the second pair of levels there lies 59 meV lower than the first, and the third 207 meV lower. That fits one threefold level which the crystal field has split, with a split-off energy of 124 meV, though the levels' orbitals weren't examined.", "Without the coupling, the conduction edge isn't a threefold level that lies clear of the other bands, so it gets no split-off energy.", "Spins at the valence edge: the band's two branches lie within 1 meV of each other. Near Γ they part by 2αk, with a linear coefficient α of 0.15 eV Å across [0 0 1] and next to nothing along it. The two branches carry next to no spin.", "Spins at the conduction edge: the band's two branches lie within 1 meV of each other. Near Γ they have no splitting that is linear in k, or one with a coefficient under 0.05 eV Å. The fit gives about 0.043, which is too small to be resolved here."]}, "run_times": {"this_property": ["r²SCAN single point, 2 runs (15 atoms): 16 s (36 k-points) and 34 s (100 k-points) on 4 vCPUs (AMD EPYC).", "r²SCAN single point with band energies (15 atoms, 64 k-points, bands at 72 k-points): 24 s on 16 vCPUs (AMD EPYC).", "r²SCAN single point with band energies (15 atoms, 64 k-points, bands at 3 k-points): 21 s on 4 vCPUs (AMD EPYC).", "r²SCAN+SOC single point with band energies (15 atoms, 75 k-points, with a search for the band edges over many further k-points): 2.3 min on 16 vCPUs (AMD EPYC).", "Together these used 48 vCPU-minutes."]}}